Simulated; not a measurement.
{"formula": "Tl2CrNp2S6", "space_group": "C2/m", "property": "electric field gradients and quadrupole couplings", "method": {"name": "r²SCAN+rVV10", "program": "dft", "known_error": "In our tests on 74 crystals, none a known magnet or with a U, 83 quadrupole couplings lay typically 10% from the measured ones, but small ones can be far off, and in four salts with nearly degenerate d orbitals Fe's Mössbauer splittings were mostly 1.6 to 3 times too large."}, "notes": ["The gradients are for atoms at rest. Vzz is the tensor's principal value of largest size. A coupling is the size of eQVzz/h, for the isotope's tabulated quadrupole moment Q (Stone, IAEA, INDC(NDS)-0833, 2021). A site's number counts its element's sites in the structure's order.", "Spin–orbit coupling is left out, which can move the gradients at and beside Tl and Np. In our tests it moved some heavy elements' by next to nothing, and Bi's in Bi₂Se₃ by over half.", "We haven't compared a gradient at Tl with measurement, so the known error doesn't cover it.", "The remaining notes are on the crystal's structure and ground state.", "A partly filled 5f shell has several states in r²SCAN, and a calculation can end in one that is up to 0.1 eV per atom above the lowest, with another gap and another ranking of the magnetic orders.", "The ground state's moments on neptunium are the spins alone, without the orbital moments that spin–orbit coupling brings. The real moments on neptunium, and their order, may be quite different, or they may vanish.", "r²SCAN puts the filled 5f levels of neptunium too high and the empty ones too low, so the real gap may be much wider than r²SCAN's. The ground state leaves out spin–orbit coupling, which may narrow or close its gap.", "r²SCAN+rVV10 can choose the wrong magnetic order, or give one to a crystal that really has none."], "caution": "The crystal's structure or ground state is in some doubt; see the notes after the results.", "structure": {"cell": {"a": 6.765, "b": 11.485, "c": 7.779, "beta": 107.26}, "sites": [["Tl", "4g", 0, 0.1729, 0], ["Cr", "2c", 0, 0, 0.5], ["Np", "4h", 0, 0.3321, 0.5], ["S", "4i", 0.2339, 0, 0.307], ["S", "8j", 0.2217, 0.1524, 0.6913]], "relaxed_in": "r²SCAN+rVV10", "starting_structure": "a calculated one from the Alexandria database"}, "values": {"sites": {"Tl": {"Vzz_1e21_V_per_m2": -9.56, "asymmetry": 0.09}, "Cr": {"Vzz_1e21_V_per_m2": -1.09, "asymmetry": 0.04, "isotope": "53Cr", "quadrupole_coupling_size_MHz": 3.96, "highest_NQR_line_MHz": 1.98}, "Np": {"Vzz_1e21_V_per_m2": null}, "S1": {"Vzz_1e21_V_per_m2": 3.57, "asymmetry": 0.67, "Vzz_axis": "towards a neighbouring Cr", "isotope": "33S", "quadrupole_coupling_size_MHz": 5.99, "highest_NQR_line_MHz": 3.21}, "S2": {"Vzz_1e21_V_per_m2": 5.63, "asymmetry": 0.53, "Vzz_axis": "towards a neighbouring Cr", "isotope": "33S", "quadrupole_coupling_size_MHz": 9.44, "highest_NQR_line_MHz": 4.93}}}, "ground_state": {"method": "r²SCAN+rVV10", "program": "dft", "energy_above_hull_meV_per_atom": null, "magnetic_order": "ferromagnetic"}, "notes_on_the_results": {"notes": ["In 10²¹ V/m², Vzz comes out as +20.9 (asymmetry 0.57) at Np. That isn't given as a value, since the f shell may be partly filled, and this calculation can't be relied on for which of its orbitals are filled.", "By Löwdin's projections, S1's p orbital along the axis of Vzz holds 1.53 electrons, and the two across it 1.54 each on average; S2's p orbital along the axis of Vzz holds 1.48 electrons, and the two across it 1.56 each on average. These counts move charge from anions to cations, so they compare only between sites with like neighbours, and to about 0.03 electron. In our tests an imbalance of under 0.2 electron followed the gradient poorly.", "The gradients are those of the magnetic state, whose order, uneven filling of the orbitals or slight distortion can give a site a gradient or an asymmetry that the structure's symmetry forbids. Where it makes a site's atoms differ, the largest is given. Vzz runs from +5.40 to +5.63 at S2, from −9.56 to −8.40 at Tl and from +17.8 to +20.9 at Np. An NQR line leaves out the hyperfine field of that order, which would split it.", "The remaining notes are on the crystal's structure and ground state.", "An order of the f orbitals shifts atoms by up to 0.05 Å, which is averaged out in the structure that is given.", "The d and f electrons can settle in several states here, and a plain start needn't reach the lowest. So after a first relaxation and search of the magnetic orders, the DFT code searched for it, on coarse settings and with no symmetry imposed. The r²SCAN+rVV10 structure and order were then found again, starting from that search's orbitals, which may have less symmetry than the structure that is given. A lower state may still exist, as in a larger cell. The crystal isn't compared with competing phases, since their orbitals weren't searched in that way. The ground state wasn't run with spin–orbit coupling, since such a run can't be started from chosen orbitals here."]}, "run_times": {"this_property": ["r²SCAN+rVV10 single point with electric field gradients (11 atoms, 192 k-points, spin-polarised): 8.2 min on 4 vCPUs (Intel Xeon).", "r²SCAN+rVV10 single point (11 atoms, 192 k-points, spin-polarised): 7.9 min on 4 vCPUs (Intel Xeon).", "Together these used 64 vCPU-minutes."]}}